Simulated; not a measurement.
{"material": "amorphous Sb₃₅As₁₇Te₄₈", "family": "infrared chalcogenide glasses", "design": {"base": "Te", "second": "As", "second_percent": 17, "third": "Sb", "third_percent": 35, "fourth": null, "fourth_percent": 0}, "nominal_atomic_percent": {"As": 17.0, "Sb": 35.0, "Te": 48.0}, "method": "One cell of this glass, which learned potentials quenched from the melt and DFT then relaxed. One cell's values scatter about the glass's. The melts were cooled under a load, which was chosen to bring six trial glasses near their measured densities. So fast a quench leaves more disorder than a real glass has, and the composition may really crystallise or unmix. The cells were relaxed in r²SCAN+rVV10 at one k-point, without spin, first by VASP and then more tightly by our DFT code, which moved this cell's atoms by up to 0.07 Å. The density, the neighbours, the spectrum and HSE06's levels are our DFT code's, of the cells as it left them. The moduli, the formation energy and any dielectric constant are VASP's, of the cells as VASP had left them. A cell counts as relaxed if no force is over 0.15 eV/Å. A learned potential proposes how the ions follow a strain or a field, and directions in which it slides are pinned. That can leave one cell's modulus a fifth too high. The moduli are Voigt's averages, an upper bound. Neighbours are counted within 0.4 Å of the sum of their covalent radii but not across four-membered rings, and their means are over the atoms. The mean bond length averages each kind of bond's median. The formation energy is from the elements' crystals and molecules, whose runs had their own cutoff and k-meshes, with no correction. The electrons' responses are plain r²SCAN's. The spectrum is our DFT code's, of independent electrons on a 2×2×2 mesh, with the empty bands raised by HSE06's shift. Tauc's line is fitted where α is 100,000 to 400,000 per cm. The index is at 1550 nm, from that spectrum alone. The index leaves out the defects' absorption, below the Tauc gap or under 0.25 eV in r²SCAN. A nearly gapless cell's index can be a fifth from the others'. In plain r²SCAN this cell's gap is 0.33 eV at Γ, but 0.04 eV on the spectrum's mesh, so a gap at Γ overstates its band gap.", "check_against_measurements": {"summary": "Against measurements on chalcogenide films and glasses, this method's mean error, and its root-mean-square error in a change, were: density 3% low and 4% (32 cases, and 1 with no value); Young's modulus 14% low and 20% (32 cases); index 7% high and 11% (18 cases); dielectric constant κ 4% high and 24% (8 cases, and 2 with no value); Tauc gap 22% low and 29% (27 cases). Over amorphous materials of all sorts, they were 1% high and 2% for 50 bond lengths, and 1% high and 13% for 53 coordination numbers. Between like materials the Tauc gap did no better than predicting no change. There were too few cases to judge dielectric constant κ. No formation energy or thermal conductivity was compared. The check didn't have our DFT code's relaxation, spectra and levels, so the errors with those are untested.", "properties": {"density": {"bar": "met", "least_change_taken_as_resolved": "10%"}, "Young's modulus": {"bar": "missed, with an error in a change of 20%, against a bar of 13% and 44% for predicting no change", "least_change_taken_as_resolved": "22%"}, "refractive index": {"bar": "missed, with an error in a change of 11%, against a bar of 3.5% and 22% for predicting no change", "least_change_taken_as_resolved": "13%"}, "mean bond length": {"bar": "missed, with an error in a change of 2.7% among films, against a bar of 2% and 22% for predicting no change", "least_change_taken_as_resolved": "4%"}, "mean coordination number": {"bar": "missed, with an error in a change of 13% (15% among films), against a bar of 10% and 69% for predicting no change", "least_change_taken_as_resolved": "17%"}}, "failed": {"Tauc gap, between like materials": "an error in a change of 29%, against a bar of 9% and 24% for predicting no change"}}, "atoms_in_the_cell": {"As": 17, "Sb": 35, "Te": 48}, "density_g_per_cm3": 5.85, "youngs_modulus_gpa": null, "mean_coordination": 2.62, "mean_bond_length_angstrom": 2.809, "formation_energy_ev_per_atom": 0.055, "refractive_index": 5.146, "tauc_gap_ev": 0.482, "bulk_modulus_gpa": null, "shear_modulus_gpa": null, "hse06_gap_between_levels_at_gamma_ev": 0.439, "failures": ["It gave no response to a field. As VASP had left it, its gap in r²SCAN is under 0.25 eV, which is too narrow for a finite field."], "structure_from_the_learned_potential": {"cubic_cell_side_angstrom": 14.704, "positions_angstrom": {"As": [[1.476, 1.042, 12.371], [11.763, 8.286, 2.014], [11.363, 0.539, 3.581], [7.538, 2.234, 6.603], [14.128, 12.953, 0.403], [9.57, 9.46, 2.424], [14.593, 9.261, 4.788], [13.238, 10.075, 2.9], [7.388, 0.602, 4.738], [1.589, 7.153, 9.731], [10.049, 3.625, 5.113], [9.376, 8.79, 4.818], [1.343, 7.821, 3.309], [3.824, 1.347, 11.578], [1.887, 8.864, 11.466], [0.482, 9.443, 1.498], [9.94, 2.018, 6.938]], "Sb": [[1.772, 14.257, 14.602], [4.817, 5.036, 7.595], [6.025, 10.652, 2.333], [2.283, 4.224, 1.758], [4.717, 2.163, 4.39], [10.415, 2.865, 12.334], [6.784, 4.295, 1.709], [12.406, 2.994, 4.082], [0.592, 0.65, 5.19], [7.205, 10.893, 8.294], [7.586, 8.208, 14.121], [5.665, 13.582, 5.888], [1.776, 8.8, 7.573], [14.09, 10.849, 13.455], [6.371, 0.671, 8.383], [8.429, 6.285, 6.81], [13.972, 3.628, 14.673], [0.89, 2.428, 8.548], [9.051, 2.448, 2.545], [14.06, 3.648, 10.684], [9.884, 14.35, 5.693], [12.817, 8.068, 6.396], [13.834, 11.829, 6.399], [11.155, 8.952, 11.915], [4.508, 9.077, 10.903], [13.63, 6.31, 9.78], [7.923, 7.144, 10.516], [13.025, 1.678, 12.781], [13.278, 1.667, 6.993], [5.128, 7.242, 4.22], [10.017, 10.474, 8.641], [10.616, 13.104, 12.455], [0.943, 14.391, 9.546], [4.829, 11.431, 12.606], [2.867, 6.315, 5.745]], "Te": [[1.735, 11.55, 2.408], [8.047, 6.996, 1.921], [6.032, 13.41, 1.868], [7.009, 11.133, 5.457], [8.299, 12.311, 0.429], [11.208, 6.877, 4.278], [3.693, 10.418, 4.035], [8.549, 10.241, 11.392], [13.491, 13.623, 3.865], [5.845, 6.471, 12.739], [7.376, 3.8, 13.647], [4.579, 2.305, 1.488], [10.338, 7.615, 8.713], [7.905, 4.534, 9.074], [11.212, 4.052, 1.634], [8.736, 1.357, 14.426], [9.815, 6.597, 12.782], [6.255, 7.883, 7.722], [11.944, 14.44, 14.698], [8.629, 13.411, 8.807], [3.574, 10.677, 8.666], [12.389, 13.819, 7.887], [4.125, 6.501, 1.683], [0.334, 1.706, 1.732], [7.085, 2.025, 10.735], [11.441, 4.026, 9.676], [1.758, 3.58, 13.088], [14.442, 5.944, 2.587], [4.016, 2.204, 7.459], [5.079, 0.191, 13.57], [1.635, 13.281, 6.897], [1.549, 7.21, 13.459], [13.522, 6.839, 12.991], [4.699, 9.559, 0.032], [6.48, 4.812, 4.856], [9.963, 12.155, 2.651], [7.006, 14.023, 11.68], [11.331, 10.307, 14.386], [10.88, 10.758, 5.748], [2.233, 3.788, 4.576], [3.701, 14.155, 3.861], [3.763, 14.008, 9.917], [14.198, 5.632, 6.959], [14.141, 9.929, 8.757], [10.786, 0.638, 10.616], [3.321, 5.239, 10.06], [2.072, 12.125, 12.57], [12.964, 12.191, 11.198]]}}, "structure_relaxed_by_dft": {"cubic_cell_side_angstrom": 14.902, "positions_angstrom": {"As": [[1.577, 1.208, 12.665], [11.897, 8.419, 1.991], [11.527, 0.613, 3.701], [7.663, 2.256, 6.676], [14.401, 13.081, 0.389], [9.727, 9.654, 2.38], [14.715, 9.267, 4.77], [13.367, 10.199, 2.928], [7.449, 0.639, 4.823], [1.516, 7.274, 9.844], [10.223, 3.658, 5.183], [9.612, 8.973, 4.794], [1.309, 7.907, 3.232], [3.871, 1.471, 11.824], [1.726, 8.968, 11.63], [0.468, 9.629, 1.544], [10.07, 2.054, 7.037]], "Sb": [[1.778, 14.498, 14.865], [4.779, 5.144, 7.68], [5.899, 10.641, 2.484], [2.277, 4.143, 1.871], [4.802, 2.108, 4.431], [10.476, 2.735, 12.764], [6.873, 4.389, 1.743], [12.599, 3.035, 4.193], [0.608, 0.516, 5.13], [7.384, 11.084, 8.226], [7.681, 8.216, 14.286], [5.901, 13.751, 6.057], [1.911, 8.951, 7.791], [14.33, 11.003, 13.601], [6.465, 0.78, 8.522], [8.445, 6.516, 6.838], [14.05, 3.71, 14.793], [0.85, 2.444, 8.514], [9.246, 2.615, 2.612], [14.299, 3.562, 10.736], [10.027, 14.582, 5.801], [12.982, 8.069, 6.402], [14.082, 11.96, 6.45], [11.345, 9.041, 12.015], [4.361, 9.22, 11.254], [13.637, 6.165, 9.805], [8.078, 7.31, 10.5], [13.143, 1.547, 12.969], [13.504, 1.601, 6.914], [5.155, 7.223, 4.3], [10.211, 10.766, 8.717], [10.794, 13.14, 12.769], [0.965, 14.69, 9.648], [4.87, 11.532, 12.98], [2.819, 6.356, 5.792]], "Te": [[1.712, 11.767, 2.501], [8.135, 7.038, 1.883], [6.114, 13.397, 1.902], [7.347, 11.425, 5.395], [8.278, 12.347, 0.394], [11.31, 6.991, 4.246], [3.569, 10.555, 4.162], [8.889, 10.547, 11.471], [13.595, 13.833, 3.794], [6.0, 6.302, 13.05], [7.446, 4.002, 13.893], [4.493, 2.218, 1.571], [10.428, 7.854, 8.848], [8.179, 4.759, 9.095], [11.385, 4.226, 1.744], [9.142, 1.204, 14.72], [9.903, 6.741, 12.876], [6.317, 8.074, 7.858], [12.185, 14.591, 0.109], [8.784, 13.643, 8.759], [3.699, 10.806, 8.993], [12.466, 13.999, 7.85], [4.136, 6.511, 1.799], [0.231, 1.832, 1.718], [7.28, 2.103, 10.828], [11.683, 3.994, 9.776], [1.766, 3.72, 13.456], [14.626, 6.069, 2.287], [4.075, 2.327, 7.681], [5.252, 0.26, 13.709], [1.668, 13.534, 7.063], [1.398, 7.322, 13.655], [13.633, 6.766, 13.095], [4.605, 9.581, 0.109], [6.672, 4.891, 4.996], [10.132, 12.296, 2.449], [7.114, 14.345, 11.789], [11.556, 10.433, 14.516], [11.141, 10.873, 5.813], [2.247, 3.775, 4.754], [3.898, 14.269, 4.121], [3.763, 14.375, 10.098], [14.33, 5.635, 6.952], [14.393, 10.141, 8.734], [10.998, 0.561, 10.924], [3.322, 5.426, 10.162], [2.192, 12.391, 12.888], [13.129, 12.357, 11.394]]}}, "structure_as_vasp_had_left_it": {"cubic_cell_side_angstrom": 14.907, "positions_angstrom": {"As": [[1.561, 1.181, 12.648], [11.912, 8.418, 2.003], [11.535, 0.631, 3.696], [7.665, 2.248, 6.671], [14.399, 13.077, 0.401], [9.735, 9.649, 2.39], [14.736, 9.291, 4.787], [13.384, 10.208, 2.934], [7.479, 0.638, 4.803], [1.515, 7.262, 9.859], [10.231, 3.66, 5.2], [9.612, 8.948, 4.804], [1.326, 7.919, 3.248], [3.863, 1.457, 11.82], [1.727, 8.968, 11.636], [0.475, 9.628, 1.543], [10.074, 2.055, 7.056]], "Sb": [[1.776, 14.489, 14.863], [4.793, 5.147, 7.67], [5.938, 10.686, 2.476], [2.278, 4.165, 1.852], [4.805, 2.132, 4.436], [10.468, 2.728, 12.749], [6.876, 4.406, 1.733], [12.616, 3.05, 4.213], [0.607, 0.521, 5.151], [7.357, 11.066, 8.219], [7.685, 8.265, 14.288], [5.924, 13.753, 6.037], [1.881, 8.924, 7.781], [14.328, 10.99, 13.616], [6.438, 0.766, 8.508], [8.455, 6.515, 6.844], [14.059, 3.695, 14.8], [0.858, 2.448, 8.536], [9.244, 2.618, 2.592], [14.292, 3.558, 10.76], [10.036, 14.591, 5.792], [12.996, 8.09, 6.422], [14.076, 11.965, 6.464], [11.344, 9.043, 12.016], [4.365, 9.218, 11.236], [13.645, 6.177, 9.841], [8.084, 7.294, 10.518], [13.143, 1.552, 12.977], [13.499, 1.604, 6.942], [5.18, 7.244, 4.294], [10.195, 10.76, 8.724], [10.79, 13.139, 12.781], [0.96, 14.687, 9.668], [4.883, 11.561, 12.935], [2.833, 6.377, 5.784]], "Te": [[1.725, 11.772, 2.491], [8.139, 7.068, 1.88], [6.131, 13.453, 1.912], [7.368, 11.41, 5.381], [8.292, 12.354, 0.411], [11.338, 6.983, 4.26], [3.592, 10.556, 4.151], [8.861, 10.526, 11.48], [13.599, 13.838, 3.806], [6.001, 6.341, 13.041], [7.451, 4.034, 13.875], [4.516, 2.246, 1.564], [10.433, 7.844, 8.841], [8.173, 4.738, 9.095], [11.405, 4.225, 1.749], [9.127, 1.204, 14.74], [9.913, 6.735, 12.883], [6.298, 8.052, 7.858], [12.181, 14.591, 0.117], [8.744, 13.627, 8.74], [3.686, 10.791, 8.959], [12.469, 14.005, 7.894], [4.126, 6.562, 1.79], [0.262, 1.83, 1.729], [7.228, 2.109, 10.823], [11.675, 3.998, 9.787], [1.763, 3.699, 13.432], [14.641, 6.08, 2.317], [4.054, 2.316, 7.653], [5.239, 0.258, 13.724], [1.668, 13.526, 7.068], [1.405, 7.318, 13.664], [13.632, 6.78, 13.117], [4.656, 9.612, 0.082], [6.681, 4.88, 4.982], [10.149, 12.304, 2.47], [7.116, 14.351, 11.803], [11.551, 10.428, 14.531], [11.138, 10.855, 5.832], [2.262, 3.786, 4.738], [3.897, 14.283, 4.117], [3.771, 14.356, 10.099], [14.358, 5.65, 6.977], [14.381, 10.14, 8.755], [10.933, 0.54, 10.915], [3.332, 5.416, 10.158], [2.182, 12.376, 12.886], [13.133, 12.362, 11.405]]}}, "notes_on_the_results": {"why_null": "Values of youngs_modulus_gpa, bulk_modulus_gpa and shear_modulus_gpa that aren't known to be sound are left out."}, "run_times": ["melt and quench on a learned NEP in LAMMPS, and an anneal on PET-MAD-S 1.6, 6 runs (100 atoms): 1,143 to 1,389 s each on 4 vCPUs (AMD EPYC).", "r²SCAN+rVV10 relaxation in our DFT code, 6 runs (100 atoms): 89 to 169 s each on 8 vCPUs (AMD EPYC, Intel Xeon).", "r²SCAN optical spectrum and HSE06 levels in our DFT code, 6 runs (100 atoms): 126 to 323 s each on 16 vCPUs (AMD EPYC, Intel Xeon)."]}